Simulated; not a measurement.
{"formula": "Ni2InTe", "space_group": "Pbcm", "property": "optical response and colour of a metal", "method": {"name": "r²SCAN", "program": "dft", "known_error": "In our tests on 21 metals, its reflectance near 633 nm missed the measured one by 4 percentage points in the median, but by 19 to 28 in copper, TiN and AuAl₂, and in an earlier test by 38 in VN."}, "notes": ["The spectrum is that of independent particles, without local fields or spin–orbit coupling. The free electrons' damping isn't calculated, but taken as 0.1 eV. The transitions between bands are smeared by 0.1 eV, and their lifetimes, which would smooth peaks and dips, are left out.", "A reflectance is a flat surface's at normal incidence, and the colour is that of its mirror reflection in daylight. They and ε are means over polarisations. The film is free-standing and has that mean ε, and the sunlight is AM1.5G. The sphere is far smaller than the wavelength, and a value for a range is a mean over photon energy.", "The lowest plasmon is taken as the first energy at which ε₁ rises through zero with an ε₂ under 2, or under 5 if that zero is sharp. The strongest peak of energy loss can lie far higher. Over 8 eV ε₁ often grazes zero, so the plasmon can be many eV wide, and another zero could have counted. Its energy hasn't been tested against measurement."], "structure": {"cell": {"a": 7.994, "b": 6.809, "c": 5.12}, "sites": [["Ni", "4c", 0.1104, 0.25, 0], ["Ni", "4c", 0.6369, 0.25, 0], ["In", "4d", 0.3824, 0.0944, 0.25], ["Te", "4d", 0.1358, 0.5727, 0.25]], "relaxed_in": "r²SCAN", "starting_structure": "a calculated one from the Alexandria database"}, "values": {"unscreened_plasma_energy_of_free_electrons_eV": 4.02, "least_unscreened_plasma_energy_over_polarisations_eV": 3.69, "polarisation_of_plasmon_and_onset": "along b", "lowest_plasmon_eV": 15.19, "interband_onset_eV": null, "reflectance_percent": {"450 nm": 49, "550 nm": 55, "633 nm": 55, "650 nm": 56}, "permittivity_at_633_nm": {"ε1": -3.3, "ε2": 17}, "interband_ε2": {"0.5 eV": 72, "0.75 eV": 45, "1 eV": 30, "1.25 eV": 26, "1.5 eV": 20, "2 eV": 17, "3 eV": 13, "5 eV": 8.9}, "plasmonic_quality_−ε1/ε2_at_633_nm": 0.2, "colour_CIELAB": {"L*": 78, "a*": 0, "b*": 5, "C*": 5}, "sunlight_absorbed_by_an_opaque_piece_percent": 39, "daylight_through_a_10_nm_film_percent": 28, "width_of_hyperbolic_range_eV": 0.0, "absorption_of_a_small_sphere_in_water_um2_per_um3": {"400 to 700 nm": 17, "700 to 1350 nm": 5.8}, "mean_interband_ε2_from_800_to_2500_nm": 35}, "ground_state": {"method": "r²SCAN", "program": "dft", "energy_above_hull_meV_per_atom": 56, "magnetic_order": "none"}, "notes_on_the_results": {"notes": ["The free electrons' plasma energy is 4.02 eV (4.1 along a, 4.2 along b and 3.7 along c). The plasmon is given for light polarised along b, where the crystal conducts best. With the transitions between bands, the lowest plasmon lies at 15.19 eV, where that polarisation's ε₁ rises through zero and ε₂, with the free electrons' part, is 0.86.", "For light polarised along b, the ε₂ of the transitions between bands is already over 1 at 0.3 eV, the lowest energy that is looked at, so no onset is given. A clear window, in which it stays under 1 just above the plasmon, is looked for only where the plasmon lies under 5 eV.", "At 633 nm, by axis, ε is −5.6 + 18i along a, −6.7 + 17i along b and 2.3 + 16i along c. Depending on the polarisation, it reflects 59% along a, 60% along b and 47% along c, a contrast of 13 points.", "The absorption of a small sphere of it in water has no strong, clear peak between 0.5 and 5 eV, but rises to 60 μm² per μm³ by 5 eV. The sphere's plasmon needs ε₁ near −3.5 and a small ε₂.", "From 1.56 eV to 4.71 eV, ε₁ is negative for one polarisation and positive for another. But to count as hyperbolic it has to be larger in size than ε₂ in both, and no such range is 0.05 eV wide. Within that stretch it comes nearest at 2.59 eV, where ε is −3.1 + 14i along a, −3.8 + 13i along b and 3.4 + 11i along c."]}, "run_times": {"this_property": ["r²SCAN single point with independent-particle optics (16 atoms, 224 k-points, 112-point k-mesh for the optics, 254 bands, k·p interpolation between the k-points): 3.6 min on 4 vCPUs (AMD EPYC)."]}}